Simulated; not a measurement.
{"formula": "Cu2InAlS4", "space_group": "I-42m", "property": "infrared spectrum", "method": {"name": "r²SCAN, from the harmonic vibrations at Γ and the Born charges", "program": "dft", "known_error": "In our tests of r²SCAN on 200 measured infrared and Raman lines of 41 crystals, half of the frequencies were within 1.6% and nine in ten within 7%, soft ones worst, but no intensity was compared with a measurement."}, "notes": ["By symmetry, the optical modes are 2A1 + 2B1, seen in Raman spectra alone; 4B2 + 6E, seen in both Raman and infrared spectra; and A2, seen in neither.", "The lines are at their harmonic, transverse frequencies. Stability away from Γ wasn't calculated. Only some are described one by one, mostly the strongest. Intensities are areas, averaged over directions and for a mole of the formula as it's written. A relative one has the largest as 100. Brackets give the direction of the field that is absorbed. Only the main shares of the kinetic energy are given. A line with no motion named may still stretch bonds.", "The remaining notes are on the crystal's structure and ground state.", "r²SCAN puts Cu's and Ag's filled d levels too high, so such a compound's gap is typically 0.6 to 1.1 eV too narrow, and can close."], "structure": {"cell": {"a": 5.416, "c": 10.736}, "sites": [["Cu", "4d", 0, 0.5, 0.25], ["In", "2a", 0, 0, 0], ["Al", "2b", 0, 0, 0.5], ["S", "8i", 0.2324, 0.2324, 0.3688]], "relaxed_in": "r²SCAN", "starting_structure": "a calculated one from the Alexandria database"}, "values": {"infrared_active_lines": 10, "strongest_line_cm-1": 414, "its_intensity_km_per_mol": 993, "total_intensity_km_per_mol": 2207, "highest_polar_longitudinal_frequency_cm-1": 469, "lines": [{"frequency_cm-1": 74, "symmetry": "E (⊥ c)", "relative_intensity": 2, "raman_active": true, "kinetic_energy": "Cu 43%, In 40%, S 15%"}, {"frequency_cm-1": 162, "symmetry": "B2 (∥ c)", "relative_intensity": 4, "raman_active": true, "kinetic_energy": "Cu 51%, S 33%, Al 16%", "motion": "stretches Cu–S"}, {"frequency_cm-1": 193, "symmetry": "E (⊥ c)", "relative_intensity": 15, "raman_active": true, "kinetic_energy": "S 39%, Cu 23%, Al 20%", "motion": "stretches Cu–S"}, {"frequency_cm-1": 256, "symmetry": "E (⊥ c)", "relative_intensity": 21, "raman_active": true, "kinetic_energy": "S 75%, Cu 16%", "motion": "stretches Cu–S"}, {"frequency_cm-1": 307, "symmetry": "E (⊥ c)", "relative_intensity": 27, "raman_active": true, "kinetic_energy": "S 85%"}, {"frequency_cm-1": 327, "symmetry": "B2 (∥ c)", "relative_intensity": 23, "raman_active": true, "kinetic_energy": "S 80%"}, {"frequency_cm-1": 414, "symmetry": "E (⊥ c)", "relative_intensity": 100, "raman_active": true, "kinetic_energy": "Al 57%, S 43%", "motion": "stretches Al–S"}, {"frequency_cm-1": 452, "symmetry": "B2 (∥ c)", "relative_intensity": 31, "raman_active": true, "kinetic_energy": "Al 60%, S 40%", "motion": "stretches Al–S"}], "all_absorbing_lines_cm-1": [74, 104, 110, 162, 193, 256, 307, 327, 414, 452], "their_relative_intensities": [2, 0, 0, 4, 15, 21, 27, 23, 100, 31]}, "ground_state": {"method": "r²SCAN", "program": "dft", "energy_above_hull_meV_per_atom": 4, "magnetic_order": "none"}, "notes_on_the_results": {"notes": ["The Born charges, as means over directions and each element's atoms, are 0.71 for Cu, 2.95 for In, 2.58 for Al and −1.74 for S."]}, "run_times": {"this_property": ["r²SCAN DFPT Γ-point phonons, permittivity and Born charges with their ground state (8 atoms, 147 k-points, 960-point k-mesh for the field's response in a reduced basis): 4.8 min on 16 vCPUs (AMD EPYC)."]}}